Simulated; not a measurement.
{"formula": "Co2Sn3Se3", "space_group": "R-3", "property": "Mössbauer parameters", "of": {"nucleus": "119Sn"}, "method": {"name": "r²SCAN", "program": "dft", "known_error": "In our tests its isomer shifts missed 27 measured ones by 0.12 mm/s on average, and its splittings were typically a quarter off, and too large for tin(II)."}, "notes": ["The parameters are for atoms at rest. Velocities are for the γ ray of 23.87 keV. The splitting has the sign of eQVzz, for the excited level's tabulated quadrupole moment Q of −132 mb (Stone, IAEA, INDC(NDS)-0833, 2021). A site's number counts its element's sites in the structure's order.", "The isomer shift is against CaSnO₃ or SnO₂, from the density at the nucleus by a straight line that is fitted to the measured shifts of 27 sites. How well it ranks similar crystals hasn't been tested.", "Spin–orbit coupling is left out, which can move the gradients at and beside Sn. In our tests it moved some heavy elements' by next to nothing, and Bi's in Bi₂Se₃ by over half."], "values": {"sites": {"Sn1": {"isomer_shift_mm_per_s": 2.35, "quadrupole_splitting_mm_per_s": 2.89, "Vzz_1e21_V_per_m2": -33.5, "asymmetry": 0.5, "Vzz_axis": "at 25° to its shortest bond (to Co)"}, "Sn2": {"isomer_shift_mm_per_s": 2.34, "quadrupole_splitting_mm_per_s": 2.86, "Vzz_1e21_V_per_m2": -33.4, "asymmetry": 0.47, "Vzz_axis": "at 22° to its shortest bond (to Co)"}}, "mean_isomer_shift_mm_per_s": 2.35}, "structure": {"cell": {"a": 12.355, "c": 15.078}, "sites": [["Co", "6c", 0, 0, 0.243], ["Co", "18f", 0.0005, 0.4973, 0.7583], ["Sn", "18f", 0.0044, 0.838, 0.3396], ["Sn", "18f", 0.057, 0.2705, 0.9429], ["Se", "18f", 0.0116, 0.8372, 0.834], ["Se", "18f", 0.0553, 0.4496, 0.1043]], "relaxed_in": "r²SCAN", "starting_structure": "a calculated one from the Materials Project"}, "ground_state": {"method": "r²SCAN", "program": "dft", "energy_above_hull_meV_per_atom": 0, "magnetic_order": "none"}, "notes_on_the_results": {"notes": ["By Löwdin's projections, Sn1's valence shell holds 1.57 s and 2.30 p electrons, of which the p orbital along the axis of Vzz holds 0.98 electrons, and the two across it 0.66 each on average; Sn2's valence shell holds 1.57 s and 2.31 p electrons, of which the p orbital along the axis of Vzz holds 0.98 electrons, and the two across it 0.66 each on average. These counts move charge from anions to cations, so they compare only between sites with like neighbours, and to about 0.03 electron. In our tests such counts followed large changes of a gradient, but not always those of about 10%. In a few test crystals an s electron was worth about +3.6 mm/s of shift, and a p electron −0.4.", "The remaining notes are on the crystal's structure and ground state.", "At its size, the gap in r²SCAN is typically 20 to 40% too narrow, by our tests, and can be under half the real one."]}, "run_times": {"this_property": ["r²SCAN single point with electric field gradients (32 atoms, 54 k-points): 35 s on 16 vCPUs (AMD EPYC).", "r²SCAN single point (32 atoms, 54 k-points): 25 s on 16 vCPUs (AMD EPYC).", "Together these used 16 vCPU-minutes."]}}